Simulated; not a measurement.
{"reaction": "NbF5(PMe3) → NbF5 + PMe3", "what": "Loss of PMe3 from pentafluoro(trimethylphosphine)niobium as a neutral molecule, in the gas", "ligands": {"PMe3": "trimethylphosphine"}, "about": "Each species is calculated as one uncharged molecule in vacuum, in its lowest form found, whatever its form in a real solid, liquid or vapour. Molecules are chosen to fill series, and some have never been made.", "series": ["Loss of L from NbF5L as a neutral molecule, in the gas"], "method": {"program": "The DFT code, in Gaussian basis sets, with all electrons and scalar relativity (X2C).", "structures": "Shapes, conformers and spins were searched with the learned potential OrbMol-v2. The lowest few of each spin were then relaxed in PBE0-D3(BJ), which also gave the harmonic vibrations. That used x2c-TZVPPall on C and H, and the energies' basis on other atoms.", "energies": "Single points on those structures, each with a search for lower electronic states, in x2c-TZVPPall (quadruple zeta from K on) with added diffuse functions, and with no counterpoise correction. Open shells are unrestricted, and so is a singlet where that lowers it. Each species has the spin that is lowest in ωB97M-V, which is the main method. ωB97M(2) is a double hybrid.", "CCSD(T)": "On restricted Hartree–Fock orbitals, in x2c-TZVPPall, plus MP2's change on going to x2c-QZVPPall with added diffuse functions. Hf to Hg instead have cc-pwCVTZ-PP and cc-pwCVQZ-PP, with core potentials. The valence is correlated, with any shells just under it, and the rest is frozen. It isn't extrapolated to a complete basis.", "thermal_terms": "An ideal gas at 1 bar, of rigid rotors with PBE0-D3(BJ)'s unscaled harmonic vibrations. The entropy of modes under about 100 cm⁻¹ is damped by Grimme's formula. Only one conformer counts, so entropies and free energies of floppy molecules are rough. All the methods share these terms, and the spin–orbit shift.", "charges_and_bond_orders": "Intrinsic charges and spin populations come from the DFT code's own form of intrinsic atomic orbitals, and bond orders are Wiberg–Mayer indices in similar orbitals.", "spin_orbit_coupling": "Its shift is that of self-consistent two-component PBE0, in a triple-zeta basis with spin–orbit core potentials on heavy atoms. A light degenerate radical has its first-order lowering instead, and a free F, Cl or Br atom has its hydride's shift plus that lowering (an atom's from the DFT code's built-in PBE atom)."}, "check_against_measurements": "This reaction counts as unchecked, as the check had too few cases like it. On 25 measured binding enthalpies of neutral ligands (mostly CO on transition metals, and amines and ethers on group 13), ωB97M-V is off by a mean of 13 kJ/mol (12%), and misses the marks that were set beforehand.", "check_of_the_search": "Of 139 random reactions that were searched again, with 2.5 times the effort and other random starts, 0 of 263 species and 2 of 32 saddles came out over 4 kJ/mol lower. The largest fall in a barrier was 41 kJ/mol (13%). The reaction enthalpies moved by a mean of 0.1 kJ/mol (0.04%). That leaves out 1 whose repeat hadn't ended.", "products_less_reactants": {"enthalpy_at_298_K_kJ_per_mol": {"ωB97M-V": 107.7, "PBE0-D3(BJ)": 111.5, "r²SCAN-D4": 108.8, "ωB97M(2)": 111.6, "CCSD(T)": 113.0}, "agreement": "The 5 values agree on its sign. They span 5 kJ/mol, or 5% of ωB97M-V's.", "its_parts_kJ_per_mol": {"ωB97M-V electronic energy": 114.0, "spin–orbit shift": -0.1, "PBE0-D3(BJ) zero-point energy": -4.3, "heating to 298 K": -2.0}, "PBE0-D3(BJ)_entropy_at_298_K_J_per_mol_K": 141, "ωB97M-V_Gibbs_energy_at_1_bar_kJ_per_mol": {"298 K": 66, "500 K": 35, "700 K": 5}, "D3(BJ)_dispersion's_part_of_PBE0's_value_kJ_per_mol": 18.2}, "the_broken_bond_in_PBE0-D3(BJ)": {"ligand": "PMe3", "distances_Å": {"Nb–P": 2.713}, "bond_order": 0.44, "relaxed_force_constant_N_per_m": 95, "ligand's_intrinsic_charge_e": 0.33, "ligand's_Bader_charge_e": 0.24, "electronic_energy_to_part_the_unrelaxed_fragments_kJ_per_mol": 168, "their_relaxation_afterwards_kJ_per_mol": {"the rest": -37, "the ligand": -13}}, "ceilings_on_the_rate": {"method": "A rough ceiling, as no path was searched: the equilibrium constant, times the rate at which the two products would rejoin if every collision of hard spheres 5 Å across did so, and at most kT/h. A barrier to rejoining, a change of spin or the need to line up makes the real rate lower, perhaps by powers of ten. It's the forward rate alone, in the high-pressure limit, so a small molecule at a reactor's pressure can be far slower, and a surface far faster. The rates aren't checked against measurements, and an error of 10 kJ/mol changes one 8-fold at 300 °C. The methods share their entropies, whose error can be tenfold too, and isn't in the spread.", "200 °C": {"log10_of_the_rate_per_s": {"ωB97M-V": 5.4, "PBE0-D3(BJ)": 5.0, "r²SCAN-D4": 5.3, "ωB97M(2)": 5.0, "CCSD(T)": 4.8}, "spread_across_methods_in_powers_of_ten": 0.6, "in_ωB97M-V": {"set_by": "the products' parting", "ΔH_kJ_per_mol": 105, "log10_of_the_prefactor_of_exp(−ΔH/RT)_per_s": 17.0}}, "300 °C": {"log10_of_the_rate_per_s": {"ωB97M-V": 7.5, "PBE0-D3(BJ)": 7.1, "r²SCAN-D4": 7.4, "ωB97M(2)": 7.1, "CCSD(T)": 7.0}, "spread_across_methods_in_powers_of_ten": 0.5, "in_ωB97M-V": {"set_by": "the products' parting", "ΔH_kJ_per_mol": 103, "log10_of_the_prefactor_of_exp(−ΔH/RT)_per_s": 16.9}}, "400 °C": {"log10_of_the_rate_per_s": {"ωB97M-V": 8.9, "PBE0-D3(BJ)": 8.6, "r²SCAN-D4": 8.8, "ωB97M(2)": 8.6, "CCSD(T)": 8.5}, "spread_across_methods_in_powers_of_ten": 0.4, "in_ωB97M-V": {"set_by": "the products' parting", "ΔH_kJ_per_mol": 101, "log10_of_the_prefactor_of_exp(−ΔH/RT)_per_s": 16.8}}}, "species": [{"species": "NbF5(PMe3)", "name": "pentafluoro(trimethylphosphine)niobium", "formula": "C3H9F5NbP", "spin": "singlet", "starts_relaxed": {"by the learned potential": 40, "by DFT, until clearly higher": 1}, "in_PBE0-D3(BJ)": {"bonds_to_the_centre": [{"ligand": "F", "count": 4, "distances_Å": {"Nb–F": 1.872}, "bond_order": 0.79, "relaxed_force_constant_N_per_m": 389, "ligand's_intrinsic_charge_e": -0.48}, {"ligand": "F", "count": 1, "distances_Å": {"Nb–F": 1.856}, "bond_order": 0.79, "relaxed_force_constant_N_per_m": 421, "ligand's_intrinsic_charge_e": -0.46}, {"ligand": "PMe3", "count": 1, "distances_Å": {"Nb–P": 2.713}, "bond_order": 0.44, "relaxed_force_constant_N_per_m": 95, "ligand's_intrinsic_charge_e": 0.33}], "angles_degrees": {"F–Nb–F": [88, 89, 99, 100, 161, 162], "F–Nb–P": [79, 81, 82, 178]}, "centre's_charge_e": {"intrinsic": 2.06, "Bader": 3.06}, "dipole_moment_D": 6.03, "highest_filled_level_eV": -8.07, "orbital_gap_eV": 5.78, "zero_point_energy_kJ_per_mol": 329.6, "entropy_at_298_K_J_per_mol_K": 518, "strongest_harmonic_infrared_bands_[cm⁻¹,km/mol]": [[246, 62], [663, 515], [679, 231], [688, 148], [968, 61]], "atoms_Å": "Nb 0.000 0.000 0.000; F -1.444 1.188 -0.096; F 1.127 1.411 -0.503; F 1.354 -1.200 -0.505; F 0.307 0.023 1.831; F -1.229 -1.415 -0.073; C -1.756 0.878 -3.315; P -0.371 -0.108 -2.685; C -0.681 -1.793 -3.276; C 1.077 0.456 -3.619; H -1.852 0.785 -4.398; H -2.676 0.545 -2.835; H -1.598 1.924 -3.050; H -1.580 -2.177 -2.795; H 0.157 -2.427 -2.983; H -0.800 -1.821 -4.360; H 1.937 -0.149 -3.332; H 1.289 1.492 -3.354; H 0.914 0.376 -4.695"}}, {"species": "NbF5", "name": "niobium pentafluoride", "formula": "F5Nb", "spin": "singlet", "starts_relaxed": {"by the learned potential": 16, "by DFT, until clearly higher": 3}, "in_PBE0-D3(BJ)": {"bonds_to_the_centre": [{"ligand": "F", "count": 2, "distances_Å": {"Nb–F": 1.863}, "bond_order": 0.81, "relaxed_force_constant_N_per_m": 434, "ligand's_intrinsic_charge_e": -0.47}, {"ligand": "F", "count": 3, "distances_Å": {"Nb–F": 1.83}, "bond_order": 0.88, "relaxed_force_constant_N_per_m": 471, "ligand's_intrinsic_charge_e": -0.42}], "angles_degrees": {"F–Nb–F": [90, 120, 180]}, "centre's_charge_e": {"intrinsic": 2.21, "Bader": 3.12}, "dipole_moment_D": 0.01, "highest_filled_level_eV": -12.27, "orbital_gap_eV": 8.92, "zero_point_energy_kJ_per_mol": 29.9, "entropy_at_298_K_J_per_mol_K": 344, "strongest_harmonic_infrared_bands_[cm⁻¹,km/mol]": [[220, 48], [253, 23], [704, 383], [741, 467]], "atoms_Å": "Nb 0.000 0.000 0.000; F -0.650 0.677 1.609; F 0.649 -0.676 -1.610; F -0.356 -1.701 0.572; F 1.631 0.759 0.338; F -1.276 0.943 -0.912"}}, {"species": "PMe3", "name": "trimethylphosphine", "formula": "C3H9P", "smiles": "CP(C)C", "spin": "singlet"}], "run_times": ["search over shapes, conformers and spins, with the learned potential OrbMol-v2, 3 runs (6 to 19 atoms): 14 to 149 s each on 4 vCPUs (AMD EPYC).", "PBE0-D3(BJ) relaxations and vibrations, in the DFT code (19 atoms): 426 s on 8 vCPUs (AMD EPYC).", "single points in four functionals, with PBE0's charges and bond orders, in the DFT code (19 atoms): 218 s on 8 vCPUs (AMD EPYC).", "PBE0-D3(BJ) relaxations and vibrations, in the DFT code, 2 runs (6 to 13 atoms): 23 to 213 s each on 4 vCPUs (AMD EPYC).", "single points in four functionals, with PBE0's charges and bond orders, in the DFT code, 2 runs (6 to 13 atoms): 39 to 56 s each on 4 vCPUs (AMD EPYC).", "PBE0 single points without and with spin–orbit coupling, in the DFT code (19 atoms): 26 s on 8 vCPUs (AMD EPYC).", "CCSD(T) in a triple-zeta basis, and MP2 in a quadruple-zeta one, in the DFT code (19 atoms): 24 s on one H200.", "PBE0 single points without and with spin–orbit coupling, in the DFT code, 2 runs (6 to 13 atoms): 5 to 7 s each on 4 vCPUs (AMD EPYC).", "CCSD(T) in a triple-zeta basis, and MP2 in a quadruple-zeta one, in the DFT code (6 atoms): 43 s on 8 vCPUs (AMD EPYC).", "CCSD(T) in a triple-zeta basis, and MP2 in a quadruple-zeta one, in the DFT code (13 atoms): 18 s on 16 vCPUs (AMD EPYC).", "PBE0-D3(BJ) single points of the two unrelaxed fragments, in the DFT code (6 atoms): 12 s on 8 vCPUs (AMD EPYC)."]}